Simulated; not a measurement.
{"series": "A molecule breaks one of a surface atom's bonds (the etchant: HF; the proton's relay: none; the surface: α-quartz SiO₂(0001) with 9.7 F per nm²; the site: 1; the atom's end groups at first: F₂; the kind of bond: one to the solid; the earlier steps' gas: HF)", "what_changes": "the number of earlier steps on that atom", "about": "These values are gathered from the members' own records, and the series may have further members that aren't given here. A pair of members is compared in the methods that have both. The methods disagree on it if two put it in opposite orders, each by more than any stated margin, and it's otherwise too close to tell if one is within that margin. Signs are counted likewise. A percentage is null where the mean size is within the margin. Agreement between methods doesn't show that they're right.", "quantities": [{"quantity": "the barrier from the lowest earlier minimum on the surface to the saddle, in eV", "methods_and_checks": ["Plane-wave PAW DFT on slabs in VASP 6.6.1, with no zero-point terms. A learned potential proposed the structures, r²SCAN+rVV10 converged them, and any other method is a single point on those. Where 17 saddles from the same search were set against experiments, mostly for small molecules on silicon and metals, r²SCAN+rVV10's energy from the gas was off by 0.38 eV on average (70% of their mean size), and too low in 16. Against seven measured activation energies of eliminations from silanes, halodisilanes and germanes in the gas, r²SCAN+rVV10 with zero-point terms was off by 0.18 eV on average (8%), and missed our mark on the changes between like reactions (0.28 eV off, or about 100% of their mean size). On those molecules ωB97M-V (7%) and CCSD(T) (5%) met our marks. The highest step of one atom's removal didn't predict the measured activation energies of eight whole etches of Si and SiO₂, and missed our mark. Three of those, all by halogens or their atoms, had a stage for which no path to a stable product was found, and the other five were off by 0.8 eV on average (about 80%). These checks, and any counts of repeated searches, are from calculations in our DFT code, another code. The quickest 26 of 28 steps that were searched afresh in both codes had the same sort of outcome, though in one a search found only a part of the path. Their r²SCAN+rVV10 barriers and other energies differed by a mean 0.018 eV (under 2%), and by at most 0.05 eV but for two reaction energies (0.13 and 0.28 eV), whose searches probably found different products. The other 2 weren't compared. RPBE has no dispersion term, so can put a state that dispersion binds, as it does a large adsorbed molecule, far too high. The methods' agreement is therefore also counted without it. A value “on a cluster” is a hybrid's on the slab, corrected to the named method on a cluster that is cut from it, and so isn't independent of that hybrid's."], "members": [{"member": "0, (*O)₂SiF₂, bond to *O (a back bond)", "note": "Its own record lists a doubt.", "r²SCAN+rVV10": 1.15, "CCSD(T) on a cluster": 1.37, "HSE06-D3(BJ)": 1.23, "rev-vdW-DF2": 1.08, "RPBE": 1.26, "ωB97M-V on a cluster": 1.26}, {"member": "1, (*O)SiF₃, bond to *O (a back bond)", "note": "Its own record lists a doubt.", "r²SCAN+rVV10": 1.08, "CCSD(T) on a cluster": 1.35, "HSE06-D3(BJ)": 1.21, "rev-vdW-DF2": 1.04, "RPBE": 1.32, "ωB97M-V on a cluster": 1.21}], "agreement": {"margin": 0.03, "all methods but CCSD(T) on a cluster and RPBE and ωB97M-V on a cluster": {"on_each_member's_sign": {"agree": 2, "disagree": 0}, "on_each_pair's_order": {"agree": 0, "disagree": 0, "too_close_to_tell": 1}}, "all methods": {"on_each_member's_sign": {"agree": 2, "disagree": 0}, "on_each_pair's_order": {"agree": 0, "disagree": 1}}, "HSE06-D3(BJ) against r²SCAN+rVV10": {"on_each_member's_sign": {"agree": 2, "disagree": 0}, "on_each_pair's_order": {"agree": 0, "disagree": 0, "too_close_to_tell": 1}, "mean_difference": 0.105, "mean_absolute_difference_as_percent_of_the_mean_size": 9.4, "mean_absolute_difference_in_changes_between_members_as_percent_of_their_mean_size": 71.4}, "rev-vdW-DF2 against r²SCAN+rVV10": {"on_each_member's_sign": {"agree": 2, "disagree": 0}, "on_each_pair's_order": {"agree": 1, "disagree": 0}, "mean_difference": -0.055, "mean_absolute_difference_as_percent_of_the_mean_size": 4.9, "mean_absolute_difference_in_changes_between_members_as_percent_of_their_mean_size": 42.9}, "CCSD(T) on a cluster against r²SCAN+rVV10": {"on_each_member's_sign": {"agree": 2, "disagree": 0}, "on_each_pair's_order": {"agree": 0, "disagree": 0, "too_close_to_tell": 1}, "mean_difference": 0.245, "mean_absolute_difference_as_percent_of_the_mean_size": 22.0, "mean_absolute_difference_in_changes_between_members_as_percent_of_their_mean_size": 71.4}, "RPBE against r²SCAN+rVV10": {"on_each_member's_sign": {"agree": 2, "disagree": 0}, "on_each_pair's_order": {"agree": 0, "disagree": 1}, "mean_difference": 0.175, "mean_absolute_difference_as_percent_of_the_mean_size": 15.7, "mean_absolute_difference_in_changes_between_members_as_percent_of_their_mean_size": 185.7}, "ωB97M-V on a cluster against r²SCAN+rVV10": {"on_each_member's_sign": {"agree": 2, "disagree": 0}, "on_each_pair's_order": {"agree": 1, "disagree": 0}, "mean_difference": 0.12, "mean_absolute_difference_as_percent_of_the_mean_size": 10.8, "mean_absolute_difference_in_changes_between_members_as_percent_of_their_mean_size": 28.6}}}, {"quantity": "the largest rise on the whole way from the reactants to the products, any desorption included, in eV", "methods_and_checks": ["Plane-wave PAW DFT on slabs in VASP 6.6.1, with no zero-point terms. A learned potential proposed the structures, r²SCAN+rVV10 converged them, and any other method is a single point on those. Where 17 saddles from the same search were set against experiments, mostly for small molecules on silicon and metals, r²SCAN+rVV10's energy from the gas was off by 0.38 eV on average (70% of their mean size), and too low in 16. Against seven measured activation energies of eliminations from silanes, halodisilanes and germanes in the gas, r²SCAN+rVV10 with zero-point terms was off by 0.18 eV on average (8%), and missed our mark on the changes between like reactions (0.28 eV off, or about 100% of their mean size). On those molecules ωB97M-V (7%) and CCSD(T) (5%) met our marks. The highest step of one atom's removal didn't predict the measured activation energies of eight whole etches of Si and SiO₂, and missed our mark. Three of those, all by halogens or their atoms, had a stage for which no path to a stable product was found, and the other five were off by 0.8 eV on average (about 80%). These checks, and any counts of repeated searches, are from calculations in our DFT code, another code. The quickest 26 of 28 steps that were searched afresh in both codes had the same sort of outcome, though in one a search found only a part of the path. Their r²SCAN+rVV10 barriers and other energies differed by a mean 0.018 eV (under 2%), and by at most 0.05 eV but for two reaction energies (0.13 and 0.28 eV), whose searches probably found different products. The other 2 weren't compared. RPBE has no dispersion term, so can put a state that dispersion binds, as it does a large adsorbed molecule, far too high. The methods' agreement is therefore also counted without it. A value “on a cluster” is a hybrid's on the slab, corrected to the named method on a cluster that is cut from it, and so isn't independent of that hybrid's."], "members": [{"member": "0, (*O)₂SiF₂, bond to *O (a back bond)", "note": "Its own record lists a doubt.", "r²SCAN+rVV10": 1.15, "CCSD(T) on a cluster": 1.37, "HSE06-D3(BJ)": 1.23, "rev-vdW-DF2": 1.08, "RPBE": 1.26, "ωB97M-V on a cluster": 1.26}, {"member": "1, (*O)SiF₃, bond to *O (a back bond)", "note": "Its own record lists a doubt.", "r²SCAN+rVV10": 1.08, "CCSD(T) on a cluster": 1.35, "HSE06-D3(BJ)": 1.21, "rev-vdW-DF2": 1.04, "RPBE": 1.32, "ωB97M-V on a cluster": 1.21}], "agreement": {"margin": 0.03, "all methods but CCSD(T) on a cluster and RPBE and ωB97M-V on a cluster": {"on_each_member's_sign": {"agree": 2, "disagree": 0}, "on_each_pair's_order": {"agree": 0, "disagree": 0, "too_close_to_tell": 1}}, "all methods": {"on_each_member's_sign": {"agree": 2, "disagree": 0}, "on_each_pair's_order": {"agree": 0, "disagree": 1}}, "HSE06-D3(BJ) against r²SCAN+rVV10": {"on_each_member's_sign": {"agree": 2, "disagree": 0}, "on_each_pair's_order": {"agree": 0, "disagree": 0, "too_close_to_tell": 1}, "mean_difference": 0.105, "mean_absolute_difference_as_percent_of_the_mean_size": 9.4, "mean_absolute_difference_in_changes_between_members_as_percent_of_their_mean_size": 71.4}, "rev-vdW-DF2 against r²SCAN+rVV10": {"on_each_member's_sign": {"agree": 2, "disagree": 0}, "on_each_pair's_order": {"agree": 1, "disagree": 0}, "mean_difference": -0.055, "mean_absolute_difference_as_percent_of_the_mean_size": 4.9, "mean_absolute_difference_in_changes_between_members_as_percent_of_their_mean_size": 42.9}, "CCSD(T) on a cluster against r²SCAN+rVV10": {"on_each_member's_sign": {"agree": 2, "disagree": 0}, "on_each_pair's_order": {"agree": 0, "disagree": 0, "too_close_to_tell": 1}, "mean_difference": 0.245, "mean_absolute_difference_as_percent_of_the_mean_size": 22.0, "mean_absolute_difference_in_changes_between_members_as_percent_of_their_mean_size": 71.4}, "RPBE against r²SCAN+rVV10": {"on_each_member's_sign": {"agree": 2, "disagree": 0}, "on_each_pair's_order": {"agree": 0, "disagree": 1}, "mean_difference": 0.175, "mean_absolute_difference_as_percent_of_the_mean_size": 15.7, "mean_absolute_difference_in_changes_between_members_as_percent_of_their_mean_size": 185.7}, "ωB97M-V on a cluster against r²SCAN+rVV10": {"on_each_member's_sign": {"agree": 2, "disagree": 0}, "on_each_pair's_order": {"agree": 1, "disagree": 0}, "mean_difference": 0.12, "mean_absolute_difference_as_percent_of_the_mean_size": 10.8, "mean_absolute_difference_in_changes_between_members_as_percent_of_their_mean_size": 28.6}}}, {"quantity": "the saddle's energy from the gas, in eV", "methods_and_checks": ["Plane-wave PAW DFT on slabs in VASP 6.6.1, with no zero-point terms. A learned potential proposed the structures, r²SCAN+rVV10 converged them, and any other method is a single point on those. Where 17 saddles from the same search were set against experiments, mostly for small molecules on silicon and metals, r²SCAN+rVV10's energy from the gas was off by 0.38 eV on average (70% of their mean size), and too low in 16. Against seven measured activation energies of eliminations from silanes, halodisilanes and germanes in the gas, r²SCAN+rVV10 with zero-point terms was off by 0.18 eV on average (8%), and missed our mark on the changes between like reactions (0.28 eV off, or about 100% of their mean size). On those molecules ωB97M-V (7%) and CCSD(T) (5%) met our marks. The highest step of one atom's removal didn't predict the measured activation energies of eight whole etches of Si and SiO₂, and missed our mark. Three of those, all by halogens or their atoms, had a stage for which no path to a stable product was found, and the other five were off by 0.8 eV on average (about 80%). These checks, and any counts of repeated searches, are from calculations in our DFT code, another code. The quickest 26 of 28 steps that were searched afresh in both codes had the same sort of outcome, though in one a search found only a part of the path. Their r²SCAN+rVV10 barriers and other energies differed by a mean 0.018 eV (under 2%), and by at most 0.05 eV but for two reaction energies (0.13 and 0.28 eV), whose searches probably found different products. The other 2 weren't compared. RPBE has no dispersion term, so can put a state that dispersion binds, as it does a large adsorbed molecule, far too high. The methods' agreement is therefore also counted without it. A value “on a cluster” is a hybrid's on the slab, corrected to the named method on a cluster that is cut from it, and so isn't independent of that hybrid's."], "members": [{"member": "0, (*O)₂SiF₂, bond to *O (a back bond)", "note": "Its own record lists a doubt.", "r²SCAN+rVV10": 0.83, "CCSD(T) on a cluster": 1.13, "HSE06-D3(BJ)": 1.0, "rev-vdW-DF2": 0.85, "RPBE": 1.26, "ωB97M-V on a cluster": 1.01}, {"member": "1, (*O)SiF₃, bond to *O (a back bond)", "note": "Its own record lists a doubt.", "r²SCAN+rVV10": 0.76, "CCSD(T) on a cluster": 1.12, "HSE06-D3(BJ)": 0.97, "rev-vdW-DF2": 0.8, "RPBE": 1.31, "ωB97M-V on a cluster": 0.98}], "agreement": {"margin": 0.03, "all methods but CCSD(T) on a cluster and RPBE and ωB97M-V on a cluster": {"on_each_member's_sign": {"agree": 2, "disagree": 0}, "on_each_pair's_order": {"agree": 0, "disagree": 0, "too_close_to_tell": 1}}, "all methods": {"on_each_member's_sign": {"agree": 2, "disagree": 0}, "on_each_pair's_order": {"agree": 0, "disagree": 1}}, "HSE06-D3(BJ) against r²SCAN+rVV10": {"on_each_member's_sign": {"agree": 2, "disagree": 0}, "on_each_pair's_order": {"agree": 0, "disagree": 0, "too_close_to_tell": 1}, "mean_difference": 0.19, "mean_absolute_difference_as_percent_of_the_mean_size": 23.9, "mean_absolute_difference_in_changes_between_members_as_percent_of_their_mean_size": 57.1}, "rev-vdW-DF2 against r²SCAN+rVV10": {"on_each_member's_sign": {"agree": 2, "disagree": 0}, "on_each_pair's_order": {"agree": 1, "disagree": 0}, "mean_difference": 0.03, "mean_absolute_difference_as_percent_of_the_mean_size": 3.8, "mean_absolute_difference_in_changes_between_members_as_percent_of_their_mean_size": 28.6}, "CCSD(T) on a cluster against r²SCAN+rVV10": {"on_each_member's_sign": {"agree": 2, "disagree": 0}, "on_each_pair's_order": {"agree": 0, "disagree": 0, "too_close_to_tell": 1}, "mean_difference": 0.33, "mean_absolute_difference_as_percent_of_the_mean_size": 41.5, "mean_absolute_difference_in_changes_between_members_as_percent_of_their_mean_size": 85.7}, "RPBE against r²SCAN+rVV10": {"on_each_member's_sign": {"agree": 2, "disagree": 0}, "on_each_pair's_order": {"agree": 0, "disagree": 1}, "mean_difference": 0.49, "mean_absolute_difference_as_percent_of_the_mean_size": 61.6, "mean_absolute_difference_in_changes_between_members_as_percent_of_their_mean_size": 171.4}, "ωB97M-V on a cluster against r²SCAN+rVV10": {"on_each_member's_sign": {"agree": 2, "disagree": 0}, "on_each_pair's_order": {"agree": 0, "disagree": 0, "too_close_to_tell": 1}, "mean_difference": 0.2, "mean_absolute_difference_as_percent_of_the_mean_size": 25.2, "mean_absolute_difference_in_changes_between_members_as_percent_of_their_mean_size": 57.1}}}, {"quantity": "the adsorption energy, in eV", "methods_and_checks": ["Plane-wave PAW DFT on slabs in VASP 6.6.1, with no zero-point terms. A learned potential proposed the structures, r²SCAN+rVV10 converged them, and any other method is a single point on those. Where 17 saddles from the same search were set against experiments, mostly for small molecules on silicon and metals, r²SCAN+rVV10's energy from the gas was off by 0.38 eV on average (70% of their mean size), and too low in 16. Against seven measured activation energies of eliminations from silanes, halodisilanes and germanes in the gas, r²SCAN+rVV10 with zero-point terms was off by 0.18 eV on average (8%), and missed our mark on the changes between like reactions (0.28 eV off, or about 100% of their mean size). On those molecules ωB97M-V (7%) and CCSD(T) (5%) met our marks. The highest step of one atom's removal didn't predict the measured activation energies of eight whole etches of Si and SiO₂, and missed our mark. Three of those, all by halogens or their atoms, had a stage for which no path to a stable product was found, and the other five were off by 0.8 eV on average (about 80%). These checks, and any counts of repeated searches, are from calculations in our DFT code, another code. The quickest 26 of 28 steps that were searched afresh in both codes had the same sort of outcome, though in one a search found only a part of the path. Their r²SCAN+rVV10 barriers and other energies differed by a mean 0.018 eV (under 2%), and by at most 0.05 eV but for two reaction energies (0.13 and 0.28 eV), whose searches probably found different products. The other 2 weren't compared. RPBE has no dispersion term, so can put a state that dispersion binds, as it does a large adsorbed molecule, far too high. The methods' agreement is therefore also counted without it. A value “on a cluster” is a hybrid's on the slab, corrected to the named method on a cluster that is cut from it, and so isn't independent of that hybrid's."], "members": [{"member": "0, (*O)₂SiF₂, bond to *O (a back bond)", "note": "Its own record lists a doubt.", "r²SCAN+rVV10": -0.32, "CCSD(T) on a cluster": -0.24, "HSE06-D3(BJ)": -0.23, "rev-vdW-DF2": -0.23, "RPBE": 0.0, "ωB97M-V on a cluster": -0.26}, {"member": "1, (*O)SiF₃, bond to *O (a back bond)", "note": "Its own record lists a doubt.", "r²SCAN+rVV10": -0.32, "CCSD(T) on a cluster": -0.23, "HSE06-D3(BJ)": -0.24, "rev-vdW-DF2": -0.24, "RPBE": -0.01, "ωB97M-V on a cluster": -0.24}], "agreement": {"margin": 0.03, "all methods but CCSD(T) on a cluster and RPBE and ωB97M-V on a cluster": {"on_each_member's_sign": {"agree": 2, "disagree": 0}, "on_each_pair's_order": {"agree": 0, "disagree": 0, "too_close_to_tell": 1}}, "all methods": {"on_each_member's_sign": {"agree": 0, "disagree": 0, "too_close_to_tell": 2}, "on_each_pair's_order": {"agree": 0, "disagree": 0, "too_close_to_tell": 1}}, "HSE06-D3(BJ) against r²SCAN+rVV10": {"on_each_member's_sign": {"agree": 2, "disagree": 0}, "on_each_pair's_order": {"agree": 0, "disagree": 0, "too_close_to_tell": 1}, "mean_difference": 0.085, "mean_absolute_difference_as_percent_of_the_mean_size": 26.6, "mean_absolute_difference_in_changes_between_members_as_percent_of_their_mean_size": null}, "rev-vdW-DF2 against r²SCAN+rVV10": {"on_each_member's_sign": {"agree": 2, "disagree": 0}, "on_each_pair's_order": {"agree": 0, "disagree": 0, "too_close_to_tell": 1}, "mean_difference": 0.085, "mean_absolute_difference_as_percent_of_the_mean_size": 26.6, "mean_absolute_difference_in_changes_between_members_as_percent_of_their_mean_size": null}, "CCSD(T) on a cluster against r²SCAN+rVV10": {"on_each_member's_sign": {"agree": 2, "disagree": 0}, "on_each_pair's_order": {"agree": 0, "disagree": 0, "too_close_to_tell": 1}, "mean_difference": 0.085, "mean_absolute_difference_as_percent_of_the_mean_size": 26.6, "mean_absolute_difference_in_changes_between_members_as_percent_of_their_mean_size": null}, "RPBE against r²SCAN+rVV10": {"on_each_member's_sign": {"agree": 0, "disagree": 0, "too_close_to_tell": 2}, "on_each_pair's_order": {"agree": 0, "disagree": 0, "too_close_to_tell": 1}, "mean_difference": 0.315, "mean_absolute_difference_as_percent_of_the_mean_size": 98.4, "mean_absolute_difference_in_changes_between_members_as_percent_of_their_mean_size": null}, "ωB97M-V on a cluster against r²SCAN+rVV10": {"on_each_member's_sign": {"agree": 2, "disagree": 0}, "on_each_pair's_order": {"agree": 0, "disagree": 0, "too_close_to_tell": 1}, "mean_difference": 0.07, "mean_absolute_difference_as_percent_of_the_mean_size": 21.9, "mean_absolute_difference_in_changes_between_members_as_percent_of_their_mean_size": null}}}, {"quantity": "the reaction energy, in eV", "methods_and_checks": ["Plane-wave PAW DFT on slabs in VASP 6.6.1, with no zero-point terms. A learned potential proposed the structures, r²SCAN+rVV10 converged them, and any other method is a single point on those. Where 17 saddles from the same search were set against experiments, mostly for small molecules on silicon and metals, r²SCAN+rVV10's energy from the gas was off by 0.38 eV on average (70% of their mean size), and too low in 16. Against seven measured activation energies of eliminations from silanes, halodisilanes and germanes in the gas, r²SCAN+rVV10 with zero-point terms was off by 0.18 eV on average (8%), and missed our mark on the changes between like reactions (0.28 eV off, or about 100% of their mean size). On those molecules ωB97M-V (7%) and CCSD(T) (5%) met our marks. The highest step of one atom's removal didn't predict the measured activation energies of eight whole etches of Si and SiO₂, and missed our mark. Three of those, all by halogens or their atoms, had a stage for which no path to a stable product was found, and the other five were off by 0.8 eV on average (about 80%). These checks, and any counts of repeated searches, are from calculations in our DFT code, another code. The quickest 26 of 28 steps that were searched afresh in both codes had the same sort of outcome, though in one a search found only a part of the path. Their r²SCAN+rVV10 barriers and other energies differed by a mean 0.018 eV (under 2%), and by at most 0.05 eV but for two reaction energies (0.13 and 0.28 eV), whose searches probably found different products. The other 2 weren't compared. RPBE has no dispersion term, so can put a state that dispersion binds, as it does a large adsorbed molecule, far too high. The methods' agreement is therefore also counted without it. A value “on a cluster” is a hybrid's on the slab, corrected to the named method on a cluster that is cut from it, and so isn't independent of that hybrid's."], "members": [{"member": "0, (*O)₂SiF₂, bond to *O (a back bond)", "note": "Its own record lists a doubt. It's to the lowest product found, which is at another bond or site than the path. The path's own is -0.11 eV in r²SCAN+rVV10.", "r²SCAN+rVV10": -0.44, "HSE06-D3(BJ)": -0.28, "rev-vdW-DF2": -0.32, "RPBE": -0.09}, {"member": "1, (*O)SiF₃, bond to *O (a back bond)", "note": "Its own record lists a doubt.", "r²SCAN+rVV10": -0.09, "CCSD(T) on a cluster": -0.11, "HSE06-D3(BJ)": -0.1, "rev-vdW-DF2": -0.19, "RPBE": -0.73, "ωB97M-V on a cluster": -0.11}], "agreement": {"margin": 0.03, "all methods but RPBE and CCSD(T) on a cluster and ωB97M-V on a cluster": {"on_each_member's_sign": {"agree": 2, "disagree": 0}, "on_each_pair's_order": {"agree": 1, "disagree": 0}}, "all methods": {"on_each_member's_sign": {"agree": 2, "disagree": 0}, "on_each_pair's_order": {"agree": 0, "disagree": 1}}, "HSE06-D3(BJ) against r²SCAN+rVV10": {"on_each_member's_sign": {"agree": 2, "disagree": 0}, "on_each_pair's_order": {"agree": 1, "disagree": 0}, "mean_difference": 0.075, "mean_absolute_difference_as_percent_of_the_mean_size": 32.1, "mean_absolute_difference_in_changes_between_members_as_percent_of_their_mean_size": 48.6}, "rev-vdW-DF2 against r²SCAN+rVV10": {"on_each_member's_sign": {"agree": 2, "disagree": 0}, "on_each_pair's_order": {"agree": 1, "disagree": 0}, "mean_difference": 0.01, "mean_absolute_difference_as_percent_of_the_mean_size": 41.5, "mean_absolute_difference_in_changes_between_members_as_percent_of_their_mean_size": 62.9}, "RPBE against r²SCAN+rVV10": {"on_each_member's_sign": {"agree": 2, "disagree": 0}, "on_each_pair's_order": {"agree": 0, "disagree": 1}, "mean_difference": -0.145, "mean_absolute_difference_as_percent_of_the_mean_size": 186.8, "mean_absolute_difference_in_changes_between_members_as_percent_of_their_mean_size": 282.9}}}]}